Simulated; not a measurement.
{"formula": "Rb2Sr(SeO3)2", "space_group": "R-3m", "property": "Bader charges", "method": {"name": "r²SCAN, with Bader's analysis of the density", "program": "our DFT code", "known_error": "In our tests on over 100 crystals, our DFT code's and VASP's mean charges of an element differed by 0.01 e in the median, and by about 0.3 e at most, in perchlorates, where our DFT code's match a calculation with all the electrons."}, "notes": ["A Bader charge is not an oxidation state: in a salt it's usually smaller, and in an alloy it also counts how the atoms share the space.", "Our own script averages the atoms' charges, and gives any maximum of the density on a bond between two like atoms of a non-metal or metalloid to those atoms.", "The remaining notes are on the crystal's structure and ground state.", "The gap in r²SCAN is typically 20 to 30% too narrow, by our tests."], "values": {"mean_charges_e": {"Rb": 0.88, "Sr": 1.65, "Se": 1.94, "O": -1.22}, "mean_basin_volumes_Å3": {"Rb": 25.5, "Sr": 17.0, "Se": 17.2, "O": 17.5}}, "structure": {"cell": {"a": 5.963, "c": 20.202}, "sites": [["Rb", "6c", 0, 0, 0.1977], ["Sr", "3a", 0, 0, 0], ["Se", "6c", 0, 0, 0.3808], ["O", "18h", 0.1499, 0.8501, 0.585]], "relaxed_in": "r²SCAN", "starting_structure": "a calculated one, made by putting other elements into a structure from the Materials Project or the Crystallography Open Database and relaxing it with the learned potential PET-OMat"}, "ground_state": {"method": "r²SCAN", "program": "our DFT code", "energy_above_hull_meV_per_atom": 8, "magnetic_order": "none"}, "run_times": {"this_property": ["Our DFT code, r²SCAN single point with Bader charges (11 atoms, 196 k-points): 19 s on 4 vCPUs (Intel Xeon)."]}}